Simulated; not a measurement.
{"formula": "K4(H3AsO4)(HSO4)2(SO4)", "space_group": "P-1", "property": "relaxed structure and formation energy", "method": {"name": "r²SCAN", "program": "dft", "known_error": "On oxides and halides in our tests, it missed measured formation enthalpies by 0.07 eV per atom and volumes by 1% on average. Its competing phases and elements may have used any of our builds. Put on one zero, their energies agreed within 0.13 meV per atom in nine of ten, but about one magnetic run in fifty ended in another state."}, "notes": ["A learned potential took the relaxation's first steps, and DFT finished it. No distortion of lower symmetry was looked for, except any that an order of spins or orbitals brings, so the crystal may be unstable against one.", "The hull is built from a list of measured and predicted phases of these elements, in the same method. Most of those were relaxed by a learned potential and then loosely by DFT, which in a few left the potential's cell as it was.", "A label such as K1 counts that element's sites, in the structure's order.", "Our list of phases has no other structure of this formula, so none was compared.", "The gap in r²SCAN is typically 20 to 30% too narrow, by our tests."], "caution": "Some of these results are doubtful; see the notes after them.", "values": {"formation_energy_eV_per_atom": -1.617, "energy_above_hull_meV_per_atom": 0, "cohesive_energy_eV_per_atom": 4.11, "band_gap_eV": 5.12, "density_g_per_cm3": 2.47, "volume_Å3_per_atom": 13.62, "magnetic_order": "none", "dimensions_of_bonding": 3, "is_polar": false, "nearest_neighbours_Å": {"H–O": 1.0, "S–O": 1.46, "As–O": 1.64, "K–O": 2.68}, "neighbours": {"K1": "9 O at 2.71 to 3.53 Å [1 more O at 3.78 Å]", "K2 and K3": "8 O at 2.72 to 3.00 Å", "K4": "8 O at 2.68 to 3.27 Å [1 more O at 3.62 Å]", "H1, H2, H3, H4 and H5": "1 O at 1.00 to 1.02 Å, facing 1 O at 1.51 to 1.64 Å (O–H···O 166 to 177°)", "As": "4 O (1 at 1.64, 2 at 1.71 and 1 at 1.72 Å) [AsO₄ tetrahedron, angles 102 to 117°]", "S1, S2 and S3": "4 O at 1.46 to 1.59 Å", "O1 and O16": "1 S at 1.46 Å and 3 K at 2.76 to 3.02 Å", "O2, O3, O4, O5, O6, O7 and O15": "1 S at 1.46 to 1.49 Å and 2 K at 2.68 to 3.01 Å", "O8 and O9": "1 H at 1.00 to 1.02 Å, 1 S at 1.58 to 1.59 Å and 1 K at 2.77 to 2.85 Å", "O10 and O13": "1 H at 1.01 to 1.02 Å, 1 As at 1.71 to 1.72 Å and 2 K at 2.80 to 3.00 Å", "O11": "1 H at 1.02 Å, 1 As at 1.71 Å and 2 K at 2.76 and 3.27 Å", "O12": "1 S at 1.46 Å and 3 K (1 at 2.71, 1 at 2.82 and 1 at 3.53 Å)", "O14": "1 H at 1.54 Å (bonded to another atom), 1 As at 1.64 Å and 2 K at 2.72 and 3.37 Å"}, "shortest_distances_of_other_pairs_Å": {"K–S": 3.37, "K–As": 3.76, "K–K": 3.84}, "lowest_mixture_of_other_formulas": [{"formula": "KHSO4", "space_group": "Pbca", "share_of_atoms": 0.483, "formation_energy_eV_per_atom": -1.667, "structure_is_from": "the Materials Project"}, {"formula": "K3HS2O8", "space_group": "C2/c", "share_of_atoms": 0.241, "formation_energy_eV_per_atom": -1.857, "structure_is_from": "the Materials Project"}, {"formula": "KHAs2O6", "space_group": "P2_1/c", "share_of_atoms": 0.172, "formation_energy_eV_per_atom": -1.463, "structure_is_from": "the Materials Project"}, {"formula": "H2O", "space_group": "Cmc2_1", "share_of_atoms": 0.103, "formation_energy_eV_per_atom": -1.045, "structure_is_from": "the Materials Project"}], "energy_above_that_mixture_meV_per_atom": -3}, "structure": {"cell": {"a": 8.896, "b": 10.113, "c": 10.69, "alpha": 72.57, "beta": 66.31, "gamma": 65.29}, "sites": [["K", "2i", 0.2167, 0.0456, 0.0063], ["K", "2i", 0.2323, 0.5726, 0.0951], ["K", "2i", 0.2441, 0.924, 0.3988], ["K", "2i", 0.2678, 0.479, 0.509], ["H", "2i", 0.1869, 0.4101, 0.8512], ["H", "2i", 0.2192, 0.7746, 0.8638], ["H", "2i", 0.2581, 0.2617, 0.2557], ["H", "2i", 0.3233, 0.1164, 0.6453], ["H", "2i", 0.3292, 0.7411, 0.6289], ["As", "2i", 0.4728, 0.8181, 0.7192], ["S", "2i", 0.0333, 0.6968, 0.7699], ["S", "2i", 0.0441, 0.1808, 0.6888], ["S", "2i", 0.4664, 0.3251, 0.8151], ["O", "2i", 0.0111, 0.1433, 0.8386], ["O", "2i", 0.0342, 0.5444, 0.7949], ["O", "2i", 0.06, 0.0606, 0.6304], ["O", "2i", 0.0726, 0.7205, 0.8821], ["O", "2i", 0.0778, 0.6772, 0.3507], ["O", "2i", 0.1412, 0.1969, 0.2343], ["O", "2i", 0.1677, 0.7202, 0.6351], ["O", "2i", 0.2253, 0.2071, 0.6211], ["O", "2i", 0.2739, 0.3194, 0.8851], ["O", "2i", 0.3129, 0.7988, 0.8739], ["O", "2i", 0.3325, 0.3092, 0.2654], ["O", "2i", 0.4282, 0.8241, 0.1412], ["O", "2i", 0.4442, 0.7591, 0.5992], ["O", "2i", 0.4771, 0.9863, 0.6819], ["O", "2i", 0.4721, 0.4381, 0.8698], ["O", "2i", 0.4992, 0.3606, 0.6655]], "relaxed_in": "r²SCAN", "before_relaxation": {"source": "a calculated one from the Materials Project", "space_group": "P-1", "cell": {"a": 9.032, "b": 10.313, "c": 10.941, "alpha": 72.55, "beta": 66.76, "gamma": 65.28}, "sites": [["K", "2i", 0.2173, 0.0454, 0.0043], ["K", "2i", 0.2323, 0.571, 0.0955], ["K", "2i", 0.2448, 0.9277, 0.3992], ["K", "2i", 0.2674, 0.4784, 0.5108], ["H", "2i", 0.1902, 0.4093, 0.8521], ["H", "2i", 0.2179, 0.7745, 0.8622], ["H", "2i", 0.2574, 0.2619, 0.2547], ["H", "2i", 0.3224, 0.1135, 0.6443], ["H", "2i", 0.3284, 0.7392, 0.6315], ["As", "2i", 0.4715, 0.8173, 0.7206], ["S", "2i", 0.0359, 0.696, 0.7705], ["S", "2i", 0.0436, 0.1856, 0.6854], ["S", "2i", 0.4682, 0.3212, 0.8165], ["O", "2i", 0.0136, 0.1457, 0.8323], ["O", "2i", 0.0401, 0.5441, 0.799], ["O", "2i", 0.0506, 0.0716, 0.6267], ["O", "2i", 0.0709, 0.7263, 0.88], ["O", "2i", 0.0725, 0.6702, 0.3522], ["O", "2i", 0.1372, 0.2022, 0.2372], ["O", "2i", 0.1695, 0.7182, 0.6387], ["O", "2i", 0.2271, 0.205, 0.6183], ["O", "2i", 0.2765, 0.3168, 0.884], ["O", "2i", 0.3119, 0.7974, 0.8737], ["O", "2i", 0.3334, 0.3091, 0.2624], ["O", "2i", 0.4286, 0.8276, 0.1419], ["O", "2i", 0.4434, 0.7571, 0.6013], ["O", "2i", 0.4745, 0.9859, 0.6825], ["O", "2i", 0.4748, 0.4304, 0.8728], ["O", "2i", 0.5, 0.3588, 0.6695]]}}, "notes_on_the_results": {"notes": ["The formation energy is relative to bcc K, H₂ molecules, black As (not its usual form), orthorhombic S₈ and O₂ molecules.", "The relaxed crystal is itself among the listed phases, one from the Materials Project, and the Materials Project or the COD lists a sample in its space group.", "No moments survive from a start with parallel spins.", "Whether the band gap is direct is left open, since the calculated cell is nearly 2 copies of a smaller one, whose bands it folds together."]}, "run_times": {"relaxation_and_ground_state": ["The learned potential PET-MAD, first guess at the structure, which DFT may not use (58 atoms): 38 s on 4 vCPUs (AMD EPYC).", "r²SCAN single point, 2 runs (58 atoms): 29 s (18 k-points, spin-polarised) and 34 s (60 k-points) on 16 vCPUs (AMD EPYC).", "r²SCAN relaxation (58 atoms, 18 k-points, 7 steps): 39 s on 16 vCPUs (AMD EPYC).", "r²SCAN single point with band energies, 2 runs (58 atoms, 18 k-points): 33 s (bands at 37 k-points) and 53 s (bands at 68 k-points) on 16 vCPUs (AMD EPYC).", "Together these used 53 vCPU-minutes."]}}